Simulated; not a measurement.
{"formula": "PbTi3O7", "space_group": "P2_1/m", "property": "point defect", "of": {"defect": "interstitial O"}, "method": {"name": "HSE06 supercell at one k-point, with the atoms held where r²SCAN left them after a search in PBEsol, and corrected for its size", "program": "VASP 6.6.1, with our DFT code for the band gap and the permittivities, and pydefect 0.10.1 for the correction", "known_error": "This sort of defect wasn't checked systematically, but donors' levels deeper than 0.1 eV were 0.3 eV from measured ones on average, and anion vacancies' 0.5 eV."}, "notes": ["Charges from 0 to −2 were calculated, in a supercell of 88 atoms whose images lie 10.1 Å apart. There, at one mean-value k-point, away from Γ, VASP relaxed nine defect structures with PBEsol, and then, with r²SCAN, the best at each charge that the defect held. A relaxation stops, often at its first step in the second functional, once it is predicted to gain under 4 meV more in the first or 8 meV in the second, and that gain is counted. One that runs out of steps may have up to 50 meV left. The size correction (after Kumagai and Oba) uses a static permittivity of 32 to 65 by axis.", "VASP then ran HSE06 on four of the defect's structures and on the perfect cell, with the atoms held. Those are the states that were stable in r²SCAN or might become so, and the hybrid hasn't tested any other charge. The valence-band top is the perfect cell's highest level, moved by r²SCAN's step from its k-point to the true top, and the gap of 3.3 eV is HSE06's by our DFT code. These values leave out spin–orbit coupling, which hardly changes the ground state's gap.", "Only its likeliest places were calculated, so a lower one may have been missed. Only the nearest neighbours are listed, so longer bonds may be left out.", "In such a compound of Pb and Ti, HSE06's gap may be too wide as well as too narrow, and the levels' depths err with it.", "The remaining notes are on the crystal's structure and ground state.", "The gap in r²SCAN is typically 20 to 30% too narrow, by our tests."], "values": {"host_band_gap_eV": 3.31, "stable_charges": [0, -2], "further_charges_may_be_stable": true, "transition_levels": [{"charges": "0/-2", "above_valence_band_eV": 1.43, "below_conduction_band_eV": 1.89}]}, "structure": {"cell": {"a": 6.608, "b": 3.805, "c": 10.756, "beta": 98.2}, "sites": [["Pb", "2e", 0.0043, 0.25, 0.1503], ["Ti", "2e", 0.2537, 0.25, 0.6553], ["Ti", "2e", 0.5516, 0.25, 0.8986], ["Ti", "2e", 0.6942, 0.25, 0.5653], ["O", "2e", 0.2505, 0.25, 0.8237], ["O", "2e", 0.3556, 0.25, 0.4788], ["O", "2e", 0.4739, 0.25, 0.0732], ["O", "2e", 0.566, 0.25, 0.7143], ["O", "2e", 0.7444, 0.25, 0.383], ["O", "2e", 0.8324, 0.25, 0.9443], ["O", "2e", 0.9552, 0.25, 0.6291]], "relaxed_in": "r²SCAN", "starting_structure": "a calculated one from the Materials Project"}, "ground_state": {"method": "r²SCAN", "program": "our DFT code", "energy_above_hull_meV_per_atom": 0, "magnetic_order": "none"}, "notes_on_the_results": {"notes": ["As the Fermi level rises through the gap, the defect's charge goes from 0 to −2. (0/−2) lies 1.43 eV above the valence-band top and 1.89 eV below the conduction-band bottom. It takes more than one electron at once (negative U), and there the charge −1 lies 0.28 eV higher. No positive state was found to be stable in the gap.", "Counting from the valence-band top, the study from r²SCAN's energies, in the same gap, has (0/−2) at 1.40 eV.", "At a charge of −2, it has 2 Ti at 1.93 to 1.96 Å, 1 O at 2.21 Å and 1 Pb at 2.34 Å. At a charge of 0, it has 1 Pb at 2.09 Å, 2 Ti at 2.09 to 2.18 Å and 1 O at 2.26 Å.", "No run was made at a positive charge, since the search stops where PBEsol shows no level of the defect's own for more holes, so such a state isn't ruled out."]}, "run_times": {"this_property": ["Our DFT code, r²SCAN single point (22 atoms, 36 k-points): 9 s on 4 vCPUs (AMD EPYC).", "Our DFT code, HSE06 single point with band energies (22 atoms, 36 k-points, bands at 5 k-points): 2.2 min on 16 vCPUs (AMD EPYC).", "Our DFT code, r²SCAN single point with band energies (22 atoms, 80 k-points, bands at 4 k-points): 13 s on 4 vCPUs (AMD EPYC).", "Our DFT code, r²SCAN DFPT Γ-point phonons, permittivity and Born charges with their ground state (22 atoms, 60 k-points, further k-points of its own for the field's response): 64 s on 16 vCPUs (AMD EPYC).", "pydefect, finite-size charge corrections, 16 runs: 2 to 7 s each on 4 vCPUs (AMD EPYC), summing to 50 s.", "Its runs, timed or not, include those on the perfect crystal, and the semilocal search for the defect's structures."]}}